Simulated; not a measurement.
{"series": "SiH2Cl2* → SiHCl2* + H* on C54-TiSi₂(111)", "what_changes": "the layer that covers the face", "about": "These values are gathered from the members' own records, and the series may have further members that aren't given here. A pair of members is compared in the methods that have both. The methods disagree on it if two put it in opposite orders, each by more than any stated margin, and it's otherwise too close to tell if one is within that margin. Signs are counted likewise. A percentage is null where the mean size is within the margin. Agreement between methods doesn't show that they're right.", "quantities": [{"quantity": "the top above the free molecule, in eV", "methods_and_checks": ["Plane-wave PAW DFT. rev-vdW-DF2 made the structures and vibrations, from starts that learned potentials proposed, and r²SCAN+rVV10, optB88-vdW and RPBE are single points on those structures. optB88-vdW is close kin to rev-vdW-DF2, so their agreement shows little. RPBE has no dispersion, so it binds large fragments too weakly, to the slab and to each other. A star marks what is adsorbed. Energies are electronic, with no zero-point energy unless they say so. PET-MAD ran with D3 dispersion. A covered cell keeps its whole layer, and no barrier to getting through that is counted. Against 15 barriers of small molecules on Ru, Rh, Ir and NiAl, derived from measurements (three are those of functionals that match molecular beams, one of them RPBE), the mean absolute error was 0.41 eV (46% of the mean size) in rev-vdW-DF2, 0.50 (55%) in r²SCAN+rVV10, 0.35 (39%) in optB88-vdW and 0.16 (18%) in RPBE. On average rev-vdW-DF2 put the 7 from the gas 0.56 eV (77%) too low, the 5 splittings on the surface 0.29 eV (31%) too low and the 3 recombinations 0.28 eV (22%) too high. In rev-vdW-DF2, 29 differences between them of over 0.2 eV (0.87 on average) were 58% off, and 86% had the right sign. So rev-vdW-DF2 missed our pass mark (0.2 eV and 25%, with differences under 50% off and 85% right in sign). RPBE met it. Trends between faces are barely tested. No measured case had a halogen, a precursor or a large ligand, or was on Mo or a silicide. That check is of clean faces. Among spectators only two values were checked, water's binding among O on Ru and CO's barrier to burning among O on Rh (with 0.44 of a layer, against the measured 0.5), and the mean absolute error was 0.18 eV (20% of the mean size) in rev-vdW-DF2, 0.33 (37%) in r²SCAN+rVV10, 0.18 (21%) in optB88-vdW and 0.27 (30%) in RPBE. These are too few for a pass."], "members": [{"member": "C6H6*, 3 in the cell, or 1.7 a nm² (C6H6 is benzene, C6H6)", "note": "Its own record lists doubts.", "rev-vdW-DF2": -0.63, "r²SCAN+rVV10": -0.57, "optB88-vdW": -0.66, "RPBE": 0.28}, {"member": "N(CH3)2*, 5 in the cell, or 3.7 a nm²", "note": "Its own record lists doubts. ", "rev-vdW-DF2": 0.02, "r²SCAN+rVV10": 0.08, "optB88-vdW": 0.02, "RPBE": 1.62}, {"member": "(Cp)*, 7 in the cell, or 3.9 a nm² (Cp is cyclopentadienyl, C5H5)", "note": "The saddle's mode hardly changes the reacting Si–H distance, so it's mainly another motion, such as a turn, a slide or an approach to the slab. Its own record lists doubts. ", "rev-vdW-DF2": 0.63, "r²SCAN+rVV10": 0.71, "optB88-vdW": 0.47, "RPBE": 2.03}, {"member": "CH3CH(CH3)O*, 6 in the cell, or 4.4 a nm²", "note": "Its own record lists doubts. ", "optB88-vdW": 0.87, "RPBE": 2.34}, {"member": "I*, 8 in the cell, or 5.9 a nm²", "note": "Its own record lists doubts. ", "r²SCAN+rVV10": 0.7, "optB88-vdW": 0.69, "RPBE": 1.8}, {"member": "Br*, 12 in the cell, or 8.8 a nm²", "note": "Its own record lists doubts. ", "r²SCAN+rVV10": 0.97, "optB88-vdW": 0.79, "RPBE": 2.16}, {"member": "Si*, 12 in the cell, or 8.8 a nm²", "note": "Its own record lists doubts.", "rev-vdW-DF2": 0.52, "r²SCAN+rVV10": 0.54, "optB88-vdW": 0.52, "RPBE": 1.29}, {"member": "Cl*, 14 in the cell, or 10.3 a nm²", "note": "Its own record lists doubts. ", "r²SCAN+rVV10": 1.32, "optB88-vdW": 1.18, "RPBE": 2.55}, {"member": "F*, 21 in the cell, or 15.4 a nm²", "note": "Its own record lists doubts.", "rev-vdW-DF2": 1.11, "r²SCAN+rVV10": 1.02, "optB88-vdW": 1.0, "RPBE": 2.36}]}]}